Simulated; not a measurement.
{"material": "amorphous SiO₂/largely crystalline HfO₂ with an oxide layer of 50% Mg and 50% Sc", "family": "dipole layers between amorphous silica and largely crystalline hafnia", "design": {"dopant": "Sc", "codopant": "Mg", "share": 50}, "added_cations_1e14_per_cm2": {"Mg": 3.63, "Sc": 3.63}, "method": "Learned potentials made this structure. NEP89 quenched the two films, and PET-MAD relaxed them, and then, with every mass set to 25 u, melted the middle of the stack at 5000 K, held it at 3200 K for 4.5 ps, cooled it to 1400 K in 9 ps and then to 100 K, and relaxed it. r²SCAN at 500 eV (PAW, Γ point, dipole correction) then relaxed it for up to 12 steps, towards 0.12 eV/Å. Atoms tagged 0 stayed where the potentials put them, and those tagged 2 moved as one body. The undoped stacks' and crystalline oxides' values were calculated beforehand in the DFT code, with the same PAW files. A threshold shift is the vacuum step of a blank, which is the same stack with a layer of HfO₂, less this stack's.", "check_against_measurements": "This method missed its check: for six elements, differences between mean shifts were 0.32 V off, where 0.25 was allowed and predicting no change gives 0.44. That supports a large change's direction, and not its size. The other quantities are unchecked. Measured with Sc alone, in other stacks: −0.05 V for a whole film of its oxide, with fixed charge taken out (Adachi et al., ECS Transactions 11(4), 157, 2007).", "limits": "There is no silicon channel, gate metal or fixed charge, and the layer was put at the interface by hand. The potentials have no explicit long-range electrostatics. PET-MAD's energies favour large dipoles more than r²SCAN's do, so it probably exaggerates differences between layers. The slab's free faces can set its gap. The melt's height is fixed by an assumed volume for each oxide, which the added thickness mostly repeats.", "note": "This is one small glass. Its step scatters from glass to glass by 0.6 to 1.2 V, depending on the layer, so only the mean of many is a prediction. A state's shares are as the DFT code divides it among the atoms, and another division would give other shares.", "zero_of_the_shifts": "The blank only adds HfO₂ to HfO₂, which should shift nothing, yet its vacuum step lies 0.26 ± 0.05 V from that of the stack with no layer, for an unknown cause. So the zero of these shifts is unsure by about that much, and those from the blank were mostly more negative than the measured ones.", "threshold_shift_of_all_cells_V": {"mean": -0.277, "standard_error": 0.072, "cells": 128, "mean_from_the_stack_with_no_layer": -0.012}, "r2SCAN": {"vacuum_step_hafnia_less_silica_eV": -0.952, "slab_gap_eV": 4.151, "highest_filled_state_shares": {"Si": 0.0, "O": 0.96, "Hf": 0.04, "Sc": 0.0, "Mg": 0.0}, "lowest_empty_state_shares": {"Si": 0.01, "O": 0.35, "Hf": 0.38, "Sc": 0.25, "Mg": 0.0}, "threshold_shift_V": -0.557, "largest_force_left_eV_per_angstrom": 0.094, "dopants": {"Mg": {"effective_coordination_number": 4.74, "oxygen_bond_angstrom": 2.05, "share_of_its_oxygens_on_Si": 0.33, "share_of_its_oxygens_on_Hf": 0.78}, "Sc": {"effective_coordination_number": 5.23, "oxygen_bond_angstrom": 2.09, "share_of_its_oxygens_on_Si": 0.47, "share_of_its_oxygens_on_Hf": 0.74}}, "Si_O_Si_bridges": 41, "oxygens_on_one_Si": 14, "O_O_bonds": 0}, "structure_from_the_learned_potentials": {"cell_angstrom": [10.5, 10.5, 28.0], "elements": "Si O O O O O O Si O Si O O Si O Si Si O O O O O O O Si O Si Si Si O Si O O Si O Si O O O Si Si O O O O O O Si Si O O O O O O Si Si O O O O O Si Si O O O O Si O Si O Si O Hf Hf O Hf Hf Hf O O Hf Hf O O Hf Hf O Hf O O O O O O O Hf O Hf Hf O O O Hf O O O O O O Hf O O Hf O O O Hf O O O Hf O O O Hf O Hf O O O O O O O Hf Hf O Hf Hf O O O O O O Sc Sc Sc Mg O O Mg O O Mg O O O Sc O Mg", "tags": "000101010101000101100110101010011100000101101001111000110010110010111110122221212221221211212122211112212211221111111222222112211121212112212111111111111111111111", "positions_angstrom": [[4.192, 7.309, 6.196], [10.113, 2.678, 6.872], [5.676, 0.878, 5.074], [4.387, 10.456, 11.549], [7.445, 2.252, 6.58], [5.377, 8.727, 9.891], [2.158, 2.069, 6.351], [5.002, 8.964, 11.43], [2.629, 6.923, 5.969], [0.024, 0.911, 11.474], [1.363, 6.406, 8.297], [2.555, 5.68, 10.65], [7.486, 5.762, 8.531], [6.693, 7.176, 8.418], [5.198, 10.013, 5.894], [7.983, 0.453, 9.701], [8.448, 8.192, 6.33], [7.685, 5.105, 9.96], [2.579, 4.402, 17.265], [10.499, 6.681, 5.929], [5.989, 3.708, 5.207], [3.773, 2.357, 10.471], [1.989, 8.291, 13.393], [3.377, 1.341, 7.147], [10.141, 7.74, 12.402], [1.363, 6.176, 6.669], [4.409, 7.562, 16.984], [5.959, 2.256, 5.957], [6.278, 8.768, 12.465], [1.162, 3.162, 7.033], [6.44, 9.789, 6.915], [8.127, 3.158, 11.765], [1.346, 6.476, 9.92], [0.866, 10.12, 11.956], [8.837, 1.728, 7.177], [5.156, 6.067, 5.837], [8.263, 9.516, 8.733], [6.666, 4.734, 7.577], [5.213, 7.354, 9.035], [10.156, 6.119, 12.169], [4.788, 8.552, 5.29], [4.848, 9.823, 14.477], [4.902, 6.15, 10.088], [4.737, 2.256, 7.057], [6.464, 0.971, 10.319], [1.644, 3.34, 8.588], [6.424, 5.077, 5.983], [6.37, 9.501, 13.953], [1.448, 7.981, 10.586], [3.802, 5.514, 12.928], [9.071, 0.382, 10.929], [8.926, 6.031, 7.847], [8.643, 1.626, 8.785], [3.774, 10.405, 6.563], [5.006, 1.441, 11.173], [7.624, 4.626, 11.485], [4.245, 7.67, 7.794], [7.83, 5.786, 5.482], [6.201, 4.936, 12.138], [1.404, 4.589, 6.346], [0.54, 5.459, 13.357], [1.046, 8.543, 12.092], [8.938, 6.659, 6.337], [8.978, 0.225, 6.565], [0.998, 9.242, 19.197], [2.813, 1.052, 8.644], [0.035, 5.792, 10.625], [2.322, 2.209, 9.642], [1.05, 1.769, 10.551], [3.892, 6.191, 11.415], [8.566, 5.758, 12.328], [8.029, 9.513, 7.123], [7.941, 6.506, 18.294], [9.568, 1.471, 22.499], [4.32, 9.304, 21.398], [0.821, 7.865, 22.922], [6.069, 1.469, 22.499], [1.018, 2.997, 17.54], [9.568, 6.72, 22.498], [3.181, 7.267, 18.078], [2.57, 8.188, 21.105], [7.818, 9.307, 21.401], [2.569, 6.717, 22.495], [1.127, 6.566, 15.835], [0.816, 5.425, 22.864], [0.819, 4.054, 21.396], [7.924, 2.878, 16.369], [7.814, 5.427, 22.871], [2.457, 0.06, 18.721], [0.571, 6.593, 18.625], [7.82, 2.619, 22.925], [0.974, 3.202, 15.534], [6.069, 2.94, 21.11], [2.881, 0.999, 14.443], [7.82, 7.869, 22.926], [4.318, 7.866, 22.924], [7.817, 4.057, 21.399], [0.861, 4.118, 19.25], [4.297, 3.15, 17.23], [6.18, 10.284, 18.372], [9.58, 3.997, 17.14], [2.569, 2.937, 21.104], [4.317, 2.616, 22.924], [5.393, 4.492, 13.912], [7.814, 0.178, 22.874], [9.557, 0.218, 20.914], [6.915, 0.511, 13.862], [7.656, 9.3, 19.219], [0.821, 2.616, 22.923], [2.564, 0.213, 20.913], [2.406, 5.55, 18.859], [7.858, 4.106, 19.363], [4.348, 4.421, 19.158], [4.947, 1.424, 14.607], [6.587, 2.851, 14.752], [6.279, 3.741, 17.342], [6.29, 5.936, 14.78], [0.819, 9.304, 21.397], [9.568, 8.192, 21.11], [6.064, 0.217, 20.914], [0.816, 0.175, 22.866], [4.319, 4.055, 21.396], [2.565, 5.463, 20.912], [8.822, 6.411, 15.366], [5.059, 1.299, 16.721], [6.069, 6.717, 22.498], [6.063, 5.466, 20.912], [6.346, 5.216, 18.808], [0.363, 1.12, 17.867], [5.438, 6.311, 17.264], [4.319, 0.174, 22.869], [9.662, 8.625, 17.204], [6.07, 8.19, 21.11], [4.323, 9.941, 19.205], [9.556, 5.467, 20.913], [1.103, 7.98, 17.261], [9.6, 0.097, 16.762], [9.568, 2.942, 21.11], [2.569, 1.468, 22.496], [10.224, 5.03, 15.248], [4.318, 5.424, 22.868], [5.591, 8.747, 17.175], [2.789, 1.985, 18.096], [8.804, 3.786, 14.615], [9.161, 1.459, 15.358], [7.289, 8.514, 14.818], [7.263, 7.112, 16.391], [0.875, 1.484, 14.514], [8.242, 2.151, 13.461], [7.691, 6.87, 13.727], [4.174, 3.404, 15.221], [3.695, 7.592, 15.53], [9.512, 5.113, 18.87], [2.504, 9.525, 16.985], [7.724, 0.978, 17.412], [2.441, 6.533, 14.262], [0.603, 10.184, 15.365], [5.198, 2.205, 12.605], [10.243, 1.722, 12.846], [2.768, 9.533, 14.916], [3.972, 7.779, 11.811], [9.164, 8.008, 19.013]]}, "structure_after_r2SCAN": {"cell_angstrom": [10.5, 10.5, 28.0], "elements": "Si O O O O O O Si O Si O O Si O Si Si O O O O O O O Si O Si Si Si O Si O O Si O Si O O O Si Si O O O O O O Si Si O O O O O O Si Si O O O O O Si Si O O O O Si O Si O Si O Hf Hf O Hf Hf Hf O O Hf Hf O O Hf Hf O Hf O O O O O O O Hf O Hf Hf O O O Hf O O O O O O Hf O O Hf O O O Hf O O O Hf O O O Hf O Hf O O O O O O O Hf Hf O Hf Hf O O O O O O Sc Sc Sc Mg O O Mg O O Mg O O O Sc O Mg", "tags": "000101010101000101100110101010011100000101101001111000110010110010111110122221212221221211212122211112212211221111111222222112211121212112212111111111111111111111", "positions_angstrom": [[4.192, 7.309, 6.196], [10.113, 2.678, 6.872], [5.676, 0.878, 5.074], [4.348, 10.461, 11.492], [7.445, 2.252, 6.58], [5.352, 8.748, 9.84], [2.158, 2.069, 6.351], [4.964, 8.971, 11.373], [2.629, 6.923, 5.969], [-0.018, 0.888, 11.414], [1.363, 6.406, 8.297], [2.528, 5.702, 10.626], [7.486, 5.762, 8.531], [6.693, 7.176, 8.418], [5.198, 10.013, 5.894], [7.954, 0.451, 9.678], [8.448, 8.192, 6.33], [7.686, 5.086, 9.931], [2.496, 4.33, 17.05], [10.499, 6.681, 5.929], [5.989, 3.708, 5.207], [3.743, 2.38, 10.445], [1.897, 8.191, 13.293], [3.377, 1.341, 7.147], [10.029, 7.684, 12.32], [1.363, 6.176, 6.669], [4.352, 7.508, 16.793], [5.959, 2.256, 5.957], [6.268, 8.741, 12.355], [1.162, 3.162, 7.033], [6.44, 9.789, 6.915], [8.118, 3.059, 11.616], [1.311, 6.473, 9.898], [0.786, 10.093, 11.96], [8.837, 1.728, 7.177], [5.156, 6.067, 5.837], [8.263, 9.516, 8.733], [6.666, 4.734, 7.577], [5.213, 7.354, 9.035], [10.107, 6.059, 12.076], [4.788, 8.552, 5.29], [4.836, 9.756, 14.355], [4.9, 6.151, 10.079], [4.737, 2.256, 7.057], [6.426, 0.957, 10.25], [1.644, 3.34, 8.588], [6.424, 5.077, 5.983], [6.362, 9.465, 13.842], [1.358, 7.983, 10.534], [3.798, 5.495, 12.862], [9.02, 0.347, 10.916], [8.926, 6.031, 7.847], [8.643, 1.626, 8.785], [3.774, 10.405, 6.563], [4.978, 1.436, 11.107], [7.609, 4.53, 11.421], [4.245, 7.67, 7.794], [7.83, 5.786, 5.482], [6.173, 4.802, 12.047], [1.404, 4.589, 6.346], [0.534, 5.402, 13.22], [0.933, 8.506, 12.039], [8.938, 6.659, 6.337], [8.978, 0.225, 6.565], [0.897, 9.173, 18.949], [2.813, 1.052, 8.644], [-0.004, 5.753, 10.538], [2.304, 2.205, 9.628], [1.022, 1.7, 10.478], [3.869, 6.204, 11.38], [8.541, 5.653, 12.267], [8.029, 9.513, 7.123], [7.878, 6.438, 18.114], [9.478, 1.396, 22.249], [4.23, 9.23, 21.148], [0.731, 7.791, 22.672], [5.979, 1.395, 22.249], [0.951, 2.912, 17.348], [9.478, 6.646, 22.248], [3.122, 7.203, 17.875], [2.48, 8.113, 20.855], [7.728, 9.233, 21.151], [2.479, 6.642, 22.245], [1.08, 6.463, 15.682], [0.726, 5.35, 22.614], [0.729, 3.979, 21.146], [7.863, 2.814, 16.236], [7.724, 5.352, 22.621], [2.375, -0.016, 18.494], [0.48, 6.544, 18.401], [7.73, 2.545, 22.675], [0.912, 3.11, 15.352], [5.979, 2.865, 20.859], [2.849, 0.91, 14.302], [7.73, 7.794, 22.675], [4.228, 7.791, 22.674], [7.727, 3.982, 21.149], [0.776, 4.058, 19.023], [4.214, 3.096, 17.071], [6.089, 10.238, 18.186], [9.532, 3.936, 16.951], [2.479, 2.863, 20.854], [4.227, 2.542, 22.673], [5.387, 4.455, 13.829], [7.724, 0.103, 22.623], [9.467, 0.143, 20.664], [6.871, 0.478, 13.728], [7.579, 9.223, 18.978], [0.731, 2.541, 22.673], [2.474, 0.138, 20.663], [2.309, 5.504, 18.621], [7.782, 4.018, 19.11], [4.262, 4.349, 18.929], [4.902, 1.364, 14.481], [6.555, 2.792, 14.634], [6.196, 3.699, 17.13], [6.295, 5.933, 14.628], [0.729, 9.229, 21.147], [9.478, 8.117, 20.86], [5.974, 0.142, 20.663], [0.726, 0.1, 22.616], [4.229, 3.98, 21.146], [2.476, 5.388, 20.662], [8.803, 6.35, 15.229], [5.01, 1.236, 16.592], [5.979, 6.643, 22.248], [5.973, 5.392, 20.662], [6.276, 5.154, 18.586], [0.302, 1.033, 17.644], [5.386, 6.266, 17.072], [4.229, 0.1, 22.619], [9.545, 8.532, 16.972], [5.98, 8.116, 20.86], [4.231, 9.845, 18.989], [9.466, 5.392, 20.662], [1.001, 7.937, 17.029], [9.502, 0.016, 16.573], [9.478, 2.867, 20.86], [2.479, 1.393, 22.246], [10.169, 4.943, 15.092], [4.228, 5.349, 22.618], [5.515, 8.699, 16.978], [2.713, 1.909, 17.904], [8.742, 3.733, 14.447], [9.109, 1.391, 15.188], [7.328, 8.515, 14.694], [7.246, 7.088, 16.242], [0.846, 1.374, 14.377], [8.208, 2.091, 13.345], [7.721, 6.868, 13.602], [4.126, 3.332, 15.067], [3.65, 7.508, 15.337], [9.436, 5.056, 18.649], [2.466, 9.441, 16.78], [7.662, 0.931, 17.231], [2.38, 6.437, 14.138], [0.538, 10.067, 15.217], [5.178, 2.193, 12.528], [10.224, 1.754, 12.743], [2.756, 9.44, 14.741], [3.927, 7.795, 11.758], [9.109, 7.933, 18.8]]}, "run_times": ["melt and quench of 2 cells with the learned potential PET-MAD, 64 runs (162 atoms): 2,001 to 4,975 s each on 4 vCPUs (AMD EPYC, Intel Xeon).", "r²SCAN relaxation, 128 runs (162 atoms): 108 to 693 s each on 16 vCPUs (AMD EPYC, Intel Xeon).", "HSE06 single point, 4 runs (162 atoms): 415 to 692 s each on 16 vCPUs (AMD EPYC)."]}